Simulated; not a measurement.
{"material": "amorphous SiO₂/largely crystalline HfO₂ with an oxide layer of 50% Ba and 50% Yb", "family": "dipole layers between amorphous silica and largely crystalline hafnia", "design": {"dopant": "Ba", "codopant": "Yb", "share": 50}, "added_cations_1e14_per_cm2": {"Ba": 3.63, "Yb": 3.63}, "method": "Learned potentials made this structure. NEP89 quenched the two films, and PET-MAD relaxed them, and then, with every mass set to 25 u, melted the middle of the stack at 5000 K, held it at 3200 K for 4.5 ps, cooled it to 1400 K in 9 ps and then to 100 K, and relaxed it. r²SCAN in VASP at 420 eV (PAW, Γ point, dipole correction) then relaxed it for up to 12 steps, towards 0.12 eV/Å. Atoms tagged 0 stayed where the potentials put them, and those tagged 2 moved as one body. A threshold shift is the vacuum step of a blank, which is the same stack with a layer of HfO₂, less this stack's. The learned potential is poor for open 4f shells, so it melted Lu in place of Yb, and only the DFT relaxation tells the two apart. There Yb is trivalent, with its 4f electrons held in the core, so their levels are left out of the gap. Our DFT code has no PAW file of Eu, Gd or Yb with 4f in the core, so VASP calculated these cells. The undoped ones are our DFT code's.", "check_against_measurements": "This method missed its check: for six elements, differences between mean shifts were 0.32 V off, where 0.25 was allowed and predicting no change gives 0.44. That supports a large change's direction, and not its size. The other quantities are unchecked. No measured shift was compared for Ba. No measured shift was compared for Yb.", "limits": "There is no silicon channel, gate metal or fixed charge, and the layer was put at the interface by hand. The potentials have no explicit long-range electrostatics. PET-MAD's energies favour large dipoles more than r²SCAN's do, so it probably exaggerates differences between layers. The slab's free faces can set its gap. The melt's height is fixed by an assumed volume for each oxide, which the added thickness mostly repeats.", "note": "This is one small glass. Its step scatters from glass to glass by 0.6 to 1.2 V, depending on the layer, so only the mean of many is a prediction. A state's shares are of its weight inside VASP's PAW spheres, and another division would give other shares.", "zero_of_the_shifts": "The blank only adds HfO₂ to HfO₂, which should shift nothing, yet its vacuum step lies 0.26 ± 0.05 V from that of the stack with no layer, for an unknown cause. So the zero of these shifts is unsure by about that much, and those from the blank were mostly more negative than the measured ones.", "threshold_shift_of_all_cells_V": {"mean": -0.922, "standard_error": 0.08, "cells": 127, "mean_from_the_stack_with_no_layer": -0.654}, "r2SCAN": {"vacuum_step_hafnia_less_silica_eV": -1.263, "slab_gap_eV": 4.091, "highest_filled_state_shares": {"O": 0.9, "Si": 0.0, "Hf": 0.03, "Ba": 0.02, "Yb": 0.05}, "lowest_empty_state_shares": {"O": 0.15, "Si": 0.0, "Hf": 0.85, "Ba": 0.0, "Yb": 0.0}, "threshold_shift_V": 0.287, "largest_force_left_eV_per_angstrom": 0.325, "dopants": {"Ba": {"effective_coordination_number": 5.8, "oxygen_bond_angstrom": 2.717, "share_of_its_oxygens_on_Si": 0.55, "share_of_its_oxygens_on_Hf": 0.59}, "Yb": {"effective_coordination_number": 5.67, "oxygen_bond_angstrom": 2.225, "share_of_its_oxygens_on_Si": 0.23, "share_of_its_oxygens_on_Hf": 0.77}}, "Si_O_Si_bridges": 43, "oxygens_on_one_Si": 10, "O_O_bonds": 0}, "structure_from_the_learned_potentials": {"cell_angstrom": [10.5, 10.5, 30.0], "elements": "O O O O O O Si O Si Si Si O O O O O Si Si Si O O O O O O Si Si Si O O O Si O O O O Si O O O O Si O O O O Si Si O O Si Si O O Si O O O O O Si Si Si Si O O O Si O O O Si O O Hf O O Hf O Hf O O O Hf O Hf O O O O Hf O Hf Hf Hf Hf O O O O O O Hf O O O Hf O Hf O O O O Hf O O Hf Hf O O O Hf O O Hf O Hf O O O Hf Hf O O O Hf Hf O O O O Hf O O O O O O Ba O O Ba Ba O O Yb Yb Yb Yb O Ba O", "tags": "101110011011010001010010011000100001011110010000100011110011111001010101211122122221221112212111211211222111121122221212211221122111221221112221111111111111111111", "positions_angstrom": [[7.826, 2.523, 10.235], [5.072, 6.774, 6.77], [5.492, 6.423, 10.394], [9.953, 6.042, 12.385], [1.4, 1.608, 11.555], [7.881, 7.636, 6.433], [1.552, 8.604, 6.776], [3.276, 7.711, 10.193], [3.937, 6.189, 9.991], [4.148, 9.952, 6.608], [8.025, 9.718, 11.572], [1.792, 8.255, 12.232], [2.979, 3.093, 6.678], [1.691, 4.558, 12.955], [3.766, 5.393, 8.5], [9.77, 1.144, 8.865], [4.413, 2.364, 6.909], [7.055, 1.196, 13.868], [8.202, 1.289, 9.269], [3.322, 5.233, 11.099], [1.189, 4.68, 8.259], [5.832, 3.13, 6.601], [10.049, 4.421, 14.465], [2.469, 7.542, 7.64], [9.342, 5.638, 5.712], [1.698, 8.142, 10.594], [2.939, 1.513, 11.912], [9.357, 4.074, 6.159], [6.7, 7.83, 8.625], [0.802, 9.751, 7.639], [0.934, 6.811, 10.09], [0.252, 5.694, 9.12], [4.373, 0.968, 6.061], [9.897, 6.681, 8.12], [2.63, 5.498, 6.177], [6.928, 8.487, 11.262], [3.447, 0.871, 9.062], [6.73, 2.372, 12.79], [1.088, 9.574, 10.058], [8.07, 4.353, 11.998], [8.143, 6.47, 10.421], [7.42, 2.819, 6.881], [1.883, 1.278, 8.879], [3.634, 2.966, 12.28], [0.444, 3.66, 6.071], [4.423, 2.023, 8.497], [1.805, 4.212, 6.803], [0.62, 0.262, 8.878], [9.252, 1.899, 12.422], [3.784, 10.035, 8.201], [9.432, 7.019, 6.58], [6.34, 7.835, 7.047], [3.156, 0.604, 13.214], [9.934, 4.724, 10.105], [6.819, 7.307, 10.141], [3.341, 7.781, 14.336], [8.34, 2.939, 5.473], [7.462, 1.465, 7.814], [8.23, 1.598, 14.942], [3.77, 0.748, 10.662], [3.27, 4.535, 12.547], [9.004, 5.399, 11.244], [1.799, 8.046, 13.89], [3.541, 6.37, 7.225], [8.438, 3.956, 7.557], [7.794, 10.486, 10.133], [2.795, 9.296, 5.903], [8.034, 2.746, 11.847], [5.598, 9.187, 6.483], [9.523, 9.481, 11.979], [0.24, 7.899, 6.036], [0.422, 5.362, 13.497], [7.476, 2.975, 22.509], [6.604, 7.107, 14.876], [2.322, 6.428, 20.408], [3.402, 4.675, 20.922], [7.476, 9.976, 22.51], [3.638, 1.222, 23.006], [6.136, 5.133, 19.697], [0.972, 6.47, 24.101], [7.52, 1.224, 24.466], [10.004, 6.472, 22.708], [10.004, 2.972, 22.709], [2.027, 3.184, 20.371], [2.267, 4.721, 24.477], [0.973, 2.97, 24.102], [3.386, 8.217, 20.907], [4.82, 4.94, 16.573], [2.889, 1.239, 20.56], [7.52, 4.723, 24.464], [6.227, 2.97, 24.096], [10.332, 8.726, 17.156], [8.89, 4.722, 22.994], [9.42, 1.251, 19.041], [9.814, 2.671, 15.611], [1.986, 9.751, 20.435], [10.326, 1.221, 24.522], [8.294, 2.934, 18.818], [6.204, 8.107, 20.103], [5.08, 1.22, 24.527], [5.789, 0.753, 14.746], [4.888, 7.896, 16.788], [0.973, 9.97, 24.102], [10.326, 4.722, 24.523], [2.226, 6.474, 22.52], [9.857, 4.215, 17.07], [9.681, 4.438, 19.046], [0.227, 2.668, 19.691], [4.581, 4.562, 18.479], [10.002, 9.971, 22.711], [1.131, 9.375, 14.516], [0.258, 10.314, 19.631], [4.751, 9.971, 22.714], [6.227, 6.47, 24.095], [2.267, 1.224, 24.478], [5.08, 8.22, 24.527], [4.822, 6.557, 15.313], [8.89, 1.221, 22.994], [5.464, 2.714, 18.557], [2.225, 2.976, 22.519], [7.477, 6.475, 22.509], [7.482, 6.531, 20.386], [3.008, 3.231, 18.68], [2.268, 8.223, 24.476], [3.639, 8.221, 23.004], [8.681, 8.229, 20.871], [6.92, 10.078, 20.364], [5.08, 4.721, 24.527], [7.519, 8.222, 24.464], [0.946, 5.03, 19.948], [9.799, 8.497, 19.027], [4.117, 1.162, 18.713], [10.326, 8.22, 24.524], [4.751, 2.971, 22.714], [3.497, 6.328, 18.824], [6.227, 9.97, 24.096], [8.89, 8.221, 22.994], [8.876, 6.523, 18.779], [5.726, 1.117, 20.678], [8.269, 9.979, 18.767], [4.751, 6.47, 22.713], [3.638, 4.72, 23.006], [2.225, 9.977, 22.52], [0.977, 7.914, 20.012], [8.412, 1.139, 20.847], [2.958, 9.758, 18.769], [5.577, 10.219, 18.559], [4.154, 5.112, 13.751], [4.727, 9.263, 12.648], [8.592, 4.771, 20.841], [0.768, 1.605, 14.846], [3.939, 2.496, 15.054], [6.833, 9.589, 16.405], [10.119, 1.293, 17.134], [7.267, 10.351, 12.904], [4.497, 8.284, 18.774], [6.834, 2.946, 20.36], [0.306, 0.502, 12.906], [1.227, 0.001, 16.408], [0.906, 6.712, 14.321], [9.061, 6.511, 15.896], [3.112, 1.02, 16.972]]}, "structure_after_r2SCAN": {"cell_angstrom": [10.5, 10.5, 30.0], "elements": "O O O O O O Si O Si Si Si O O O O O Si Si Si O O O O O O Si Si Si O O O Si O O O O Si O O O O Si O O O O Si Si O O Si Si O O Si O O O O O Si Si Si Si O O O Si O O O Si O O Hf O O Hf O Hf O O O Hf O Hf O O O O Hf O Hf Hf Hf Hf O O O O O O Hf O O O Hf O Hf O O O O Hf O O Hf Hf O O O Hf O O Hf O Hf O O O Hf Hf O O O Hf Hf O O O O Hf O O O O O O Ba O O Ba Ba O O Yb Yb Yb Yb O Ba O", "tags": "101110011011010001010010011000100001011110010000100011110011111001010101211122122221221112212111211211222111121122221212211221122111221221112221111111111111111111", "positions_angstrom": [[7.82, 2.546, 10.182], [5.072, 6.774, 6.77], [5.393, 6.396, 10.394], [9.735, 5.98, 12.457], [1.041, 1.544, 11.354], [7.881, 7.636, 6.433], [1.552, 8.604, 6.776], [3.187, 7.683, 10.28], [3.843, 6.152, 10.012], [4.148, 9.952, 6.608], [7.801, 9.722, 11.574], [1.509, 8.199, 12.239], [2.979, 3.093, 6.678], [1.393, 4.407, 12.807], [3.766, 5.393, 8.5], [9.77, 1.144, 8.865], [4.413, 2.364, 6.909], [6.501, 1.201, 13.688], [8.202, 1.289, 9.269], [3.169, 5.134, 11.026], [1.189, 4.68, 8.259], [5.832, 3.13, 6.601], [9.866, 4.244, 14.496], [2.469, 7.542, 7.64], [9.342, 5.638, 5.712], [1.59, 8.127, 10.615], [2.56, 1.404, 11.784], [9.357, 4.074, 6.159], [6.7, 7.83, 8.625], [0.802, 9.751, 7.639], [0.886, 6.79, 10.099], [0.252, 5.694, 9.12], [4.373, 0.968, 6.061], [9.897, 6.681, 8.12], [2.63, 5.498, 6.177], [6.744, 8.481, 11.218], [3.447, 0.871, 9.062], [6.402, 2.322, 12.508], [1.022, 9.549, 10.05], [7.93, 4.309, 11.97], [8.035, 6.44, 10.424], [7.42, 2.819, 6.881], [1.883, 1.278, 8.879], [3.308, 2.801, 12.206], [0.444, 3.66, 6.071], [4.423, 2.023, 8.497], [1.805, 4.212, 6.803], [0.62, 0.262, 8.878], [8.984, 1.842, 12.509], [3.784, 10.035, 8.201], [9.432, 7.019, 6.58], [6.34, 7.835, 7.047], [2.522, 0.428, 13.067], [9.886, 4.743, 10.102], [6.719, 7.278, 10.135], [3.066, 7.748, 14.231], [8.34, 2.939, 5.473], [7.462, 1.465, 7.814], [7.517, 1.718, 14.845], [3.611, 0.676, 10.673], [2.977, 4.374, 12.431], [8.889, 5.35, 11.225], [1.49, 7.933, 13.876], [3.541, 6.37, 7.225], [8.438, 3.956, 7.557], [7.719, 10.503, 10.126], [2.795, 9.296, 5.903], [7.84, 2.703, 11.812], [5.598, 9.187, 6.483], [9.271, 9.436, 12.055], [0.24, 7.899, 6.036], [0.204, 5.204, 13.521], [5.998, 2.706, 22.251], [5.95, 6.914, 14.999], [0.913, 6.169, 20.162], [1.99, 4.42, 20.675], [5.997, 9.707, 22.252], [2.159, 0.952, 22.748], [4.744, 4.893, 19.519], [-0.506, 6.201, 23.843], [6.041, 0.954, 24.208], [8.526, 6.203, 22.45], [8.525, 2.703, 22.452], [0.653, 2.91, 20.135], [0.788, 4.452, 24.22], [-0.506, 2.701, 23.844], [1.98, 7.964, 20.647], [3.651, 4.695, 16.466], [1.54, 0.957, 20.382], [6.041, 4.453, 24.206], [4.748, 2.7, 23.838], [9.137, 8.448, 17.014], [7.411, 4.452, 22.736], [8.138, 1.003, 18.765], [9.181, 2.519, 15.522], [0.604, 9.495, 20.179], [8.848, 0.951, 24.264], [7.004, 2.672, 18.504], [4.823, 7.838, 19.932], [3.602, 0.95, 24.269], [5.138, 0.732, 14.384], [3.964, 7.533, 16.781], [-0.506, 9.7, 23.844], [8.847, 4.452, 24.266], [0.748, 6.205, 22.262], [8.805, 4.011, 16.91], [8.34, 4.198, 18.826], [-1.161, 2.42, 19.548], [3.208, 4.344, 18.32], [8.524, 9.701, 22.453], [0.702, 9.153, 14.567], [-1.147, 10.044, 19.502], [3.272, 9.701, 22.456], [4.748, 6.2, 23.837], [0.789, 0.955, 24.221], [3.601, 7.95, 24.269], [4.153, 6.295, 15.258], [7.411, 0.952, 22.736], [4.162, 2.518, 18.368], [0.746, 2.706, 22.261], [5.999, 6.205, 22.251], [6.098, 6.277, 20.138], [1.682, 2.919, 18.473], [0.789, 7.954, 24.218], [2.161, 7.951, 22.747], [7.267, 7.998, 20.623], [5.595, 9.805, 20.108], [3.601, 4.451, 24.269], [6.04, 7.953, 24.206], [-0.42, 4.754, 19.729], [8.443, 8.232, 18.815], [2.954, 0.952, 18.66], [8.847, 7.95, 24.266], [3.272, 2.701, 22.456], [2.084, 6.083, 18.576], [4.748, 9.7, 23.838], [7.412, 7.951, 22.736], [7.54, 6.259, 18.583], [4.37, 0.87, 20.395], [6.959, 9.739, 18.493], [3.273, 6.2, 22.455], [2.159, 4.451, 22.748], [0.746, 9.707, 22.262], [-0.406, 7.655, 19.799], [7.037, 0.888, 20.564], [1.518, 9.533, 18.451], [4.272, 9.904, 18.414], [3.812, 4.96, 13.655], [4.411, 9.21, 12.517], [7.171, 4.485, 20.594], [0.181, 1.376, 14.905], [3.12, 2.303, 15.043], [5.617, 9.4, 16.239], [9.212, 1.096, 17.044], [6.922, 10.333, 12.839], [3.146, 8.029, 18.588], [5.553, 2.696, 20.073], [0.094, 0.428, 12.92], [0.391, -0.26, 16.438], [0.779, 6.511, 14.342], [8.402, 6.358, 15.587], [2.303, 0.732, 16.78]]}, "run_times": ["melt and quench of 2 cells with the learned potential PET-MAD, 64 runs (162 atoms): 2,030 to 5,521 s each on 4 vCPUs (AMD EPYC, Intel Xeon).", "r²SCAN relaxation in VASP, 128 runs (162 atoms): 865 to 6,816 s each on 16 vCPUs (AMD EPYC, Intel Xeon).", "HSE06 single point in VASP, 4 runs (162 atoms): 1,138 to 2,024 s each on 16 vCPUs (AMD EPYC, Intel Xeon)."]}